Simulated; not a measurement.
{"formula": "Sr2MnRh3As4", "space_group": "P-4m2", "property": "plasma frequency and Fermi velocity", "method": {"name": "r²SCAN", "program": "The DFT code and BoltzTraP2 26.3.1", "known_error": "In our tests on 28 metals, its plasma frequencies missed the measured ones by 13% in the median and were mostly too high, most of all in the magnets Fe and FeSn, at 1.7 and 2.6 times the measured."}, "notes": ["BoltzTraP2 interpolated the bands from 1680 irreducible k-points. The sums over the Fermi surface are at 300 K, without spin–orbit coupling, averaged over magnetic domains. The plasma frequency is Drude's, unscreened. All electrons are taken to have one mean free path λ, which isn't calculated. Correlations that make electrons heavier are left out.", "These are the figures of the magnetic order that is given, and can change much with that order.", "The remaining notes are on the crystal's structure and ground state.", "r²SCAN can give a metal moments that are too large, or that the real one lacks, and can choose the wrong order."], "structure": {"cell": {"a": 4.349, "c": 10.158}, "sites": [["Sr", "2g", 0, 0.5, 0.2579], ["Mn", "1a", 0, 0, 0], ["Rh", "1b", 0.5, 0.5, 0], ["Rh", "2g", 0, 0.5, 0.6123], ["As", "1c", 0.5, 0.5, 0.5], ["As", "1d", 0, 0, 0.5], ["As", "2g", 0, 0.5, 0.863]], "relaxed_in": "r²SCAN", "starting_structure": "a calculated one from the Alexandria database"}, "values": {"plasma_frequency_eV": 2.93, "rms_fermi_velocity_1e5_m_per_s": 3.39, "resistivity_times_mean_free_path_1e-16_ohm_m2": 21.9, "lowest_plasma_frequency_eV": 1.58, "highest_plasma_frequency_eV": 3.41, "resistivity_times_mean_free_path_along_best_axis_1e-16_ohm_m2": 16.5, "resistivity_times_mean_free_path_along_worst_axis_1e-16_ohm_m2": 62.9}, "ground_state": {"method": "r²SCAN", "program": "dft", "energy_above_hull_meV_per_atom": 76, "magnetic_order": "antiferromagnetic"}, "notes_on_the_results": {"notes": ["The plasma frequency is 3.41 eV in the ab plane and 1.58 along c, with a root mean square of 2.93. On their own k-mesh, these sums have 0.55 states per eV and atom at the Fermi level.", "The resistivity times λ is 16.5 × 10⁻¹⁶ Ω m² in the ab plane and 62.9 along c, with a harmonic mean of 21.9."]}, "run_times": {"this_property": ["r²SCAN single point with band energies, 14 runs (20 atoms, 240 k-points, spin-polarised): from 89 s (bands at 46 k-points) to 5.4 min (bands at 320 k-points) on 16 vCPUs (AMD EPYC), summing to 57 min.", "BoltzTraP2, band interpolation and Boltzmann transport, 5 runs (20 atoms, 24 bands): from 4 s (46 irreducible k-points) to 35 s (1,680 irreducible k-points) on 4 vCPUs (AMD EPYC), summing to 58 s.", "Together these used 15 vCPU-hours."]}}